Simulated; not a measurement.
{"material": "amorphous SiO₂/largely crystalline HfO₂ with an oxide layer of 75% Lu and 25% Rb", "family": "dipole layers between amorphous silica and largely crystalline hafnia", "design": {"dopant": "Rb", "codopant": "Lu", "share": 75}, "added_cations_1e14_per_cm2": {"Lu": 5.44, "Rb": 1.81}, "method": "Learned potentials made this structure. NEP89 quenched the two films, and PET-MAD relaxed them, and then, with every mass set to 25 u, melted the middle of the stack at 5000 K, held it at 3200 K for 4.5 ps, cooled it to 1400 K in 9 ps and then to 100 K, and relaxed it. r²SCAN at 500 eV (PAW, Γ point, dipole correction) then relaxed it for up to 12 steps, towards 0.12 eV/Å. Atoms tagged 0 stayed where the potentials put them, and those tagged 2 moved as one body. The undoped stacks' and crystalline oxides' values were calculated beforehand in the DFT code, with the same PAW files. A threshold shift is the vacuum step of a blank, which is the same stack with a layer of HfO₂, less this stack's.", "check_against_measurements": "This method missed its check: for six elements, differences between mean shifts were 0.32 V off, where 0.25 was allowed and predicting no change gives 0.44. That supports a large change's direction, and not its size. The other quantities are unchecked. No measured shift was compared for Lu. No measured shift was compared for Rb.", "limits": "There is no silicon channel, gate metal or fixed charge, and the layer was put at the interface by hand. The potentials have no explicit long-range electrostatics. PET-MAD's energies favour large dipoles more than r²SCAN's do, so it probably exaggerates differences between layers. The slab's free faces can set its gap. The melt's height is fixed by an assumed volume for each oxide, which the added thickness mostly repeats.", "note": "This is one small glass. Its step scatters from glass to glass by 0.6 to 1.2 V, depending on the layer, so only the mean of many is a prediction. A state's shares are as the DFT code divides it among the atoms, and another division would give other shares.", "zero_of_the_shifts": "The blank only adds HfO₂ to HfO₂, which should shift nothing, yet its vacuum step lies 0.26 ± 0.05 V from that of the stack with no layer, for an unknown cause. So the zero of these shifts is unsure by about that much, and those from the blank were mostly more negative than the measured ones.", "threshold_shift_of_all_cells_V": {"mean": -0.663, "standard_error": 0.092, "cells": 127, "mean_from_the_stack_with_no_layer": -0.401}, "r2SCAN": {"vacuum_step_hafnia_less_silica_eV": -1.562, "slab_gap_eV": 3.756, "highest_filled_state_shares": {"O": 0.91, "Si": 0.0, "Hf": 0.04, "Lu": 0.05, "Rb": 0.0}, "lowest_empty_state_shares": {"O": 0.44, "Si": 0.0, "Hf": 0.55, "Lu": 0.01, "Rb": 0.0}, "threshold_shift_V": 0.417, "largest_force_left_eV_per_angstrom": 0.065, "dopants": {"Lu": {"effective_coordination_number": 4.75, "oxygen_bond_angstrom": 2.184, "share_of_its_oxygens_on_Si": 0.65, "share_of_its_oxygens_on_Hf": 0.46}, "Rb": {"effective_coordination_number": 7.81, "oxygen_bond_angstrom": 2.96, "share_of_its_oxygens_on_Si": 0.81, "share_of_its_oxygens_on_Hf": 0.44}}, "Si_O_Si_bridges": 37, "oxygens_on_one_Si": 22, "O_O_bonds": 0}, "structure_from_the_learned_potentials": {"cell_angstrom": [10.5, 10.5, 29.0], "elements": "O O O O O O O O O Si O O Si Si O Si Si Si O O O O O O O Si O O O O O Si O O O O O O O O O O Si Si Si O Si O O O Si O O O Si Si O O Si Si Si O Si O Si Si O O Si O Si Si O Hf O O Hf Hf Hf O O Hf Hf O O O O Hf O O O O Hf Hf Hf Hf Hf O O O O Hf Hf O O O Hf O Hf O O O Hf Hf O O Hf O O Hf O Hf O O O Hf Hf O O O O O O Hf O O O O O O O O O O O O Lu O Lu O O Lu O O O Lu Rb O Lu Lu Rb O", "tags": "011011101101010001010010001001110010000111001101111111010001000001001111211122121221111211221111112221122222122211212222221212211111221222121111111111111111111111", "positions_angstrom": [[2.528, 2.356, 7.728], [10.433, 2.201, 12.554], [10.061, 0.313, 10.698], [9.384, 2.866, 5.455], [8.359, 4.032, 11.998], [1.199, 2.256, 10.094], [6.811, 10.463, 15.06], [5.701, 1.542, 8.113], [4.422, 1.529, 10.454], [2.4, 8.782, 9.249], [9.777, 0.232, 5.725], [2.519, 8.599, 10.841], [1.121, 2.605, 8.502], [0.651, 1.364, 11.362], [4.651, 5.591, 5.185], [5.046, 5.304, 8.34], [5.757, 1.38, 6.5], [10.356, 9.702, 9.493], [10.267, 6.33, 7.541], [0.555, 9.796, 15.88], [6.161, 8.542, 7.843], [0.676, 4.146, 8.345], [4.124, 2.566, 19.371], [8.3, 8.687, 6.173], [2.06, 7.514, 8.326], [2.782, 2.344, 6.109], [3.256, 10.27, 16.109], [6.246, 7.569, 5.4], [6.214, 5.723, 7.308], [10.318, 8.325, 10.286], [1.384, 10.016, 8.945], [9.463, 5.099, 11.492], [2.756, 3.814, 5.421], [6.211, 10.37, 6.026], [9.392, 3.035, 17.441], [10.495, 1.789, 7.661], [9.468, 9.701, 8.179], [2.093, 6.323, 6.016], [4.251, 1.66, 5.887], [3.907, 9.219, 8.821], [0.264, 4.042, 14.656], [5.714, 8.887, 10.531], [6.706, 8.83, 6.346], [8.045, 3.649, 6.042], [1.723, 0.138, 16.571], [6.927, 1.893, 13.006], [3.29, 5.213, 6.004], [9.161, 8.651, 13.68], [1.717, 0.393, 12.147], [4.864, 6.661, 9.246], [6.979, 3.164, 11.975], [5.221, 3.966, 9.244], [7.326, 2.437, 15.52], [9.253, 6.523, 12.263], [1.117, 7.121, 7.055], [6.471, 1.521, 14.527], [1.428, 1.684, 5.461], [7.371, 4.934, 5.213], [9.78, 4.975, 8.307], [0.742, 3.511, 13.225], [6.162, 5.963, 5.702], [6.855, 2.518, 6.065], [9.676, 9.382, 6.609], [8.59, 4.231, 7.482], [10.389, 1.69, 6.029], [5.257, 8.285, 9.14], [3.717, 4.89, 7.534], [0.492, 8.458, 6.363], [3.155, 7.988, 13.743], [9.37, 5.233, 9.867], [5.482, 2.333, 9.553], [8.288, 7.331, 13.316], [3.593, 9.148, 23.815], [5.232, 10.036, 16.425], [5.642, 8.085, 16.39], [8.594, 0.32, 17.721], [1.844, 2.748, 23.384], [1.844, 7.997, 23.382], [7.212, 6.617, 16.547], [7.095, 6.708, 23.751], [5.116, 9.382, 18.669], [3.593, 5.333, 22.284], [5.344, 7.996, 23.383], [6.406, 4.233, 17.578], [10.213, 8.263, 19.357], [8.645, 5.927, 17.76], [7.074, 5.486, 20.176], [0.097, 0.083, 22.284], [2.444, 5.462, 17.21], [5.318, 6.472, 18.367], [0.091, 3.898, 23.808], [5.342, 9.463, 21.995], [5.349, 0.929, 19.521], [5.673, 7.827, 19.736], [4.036, 6.605, 16.673], [7.543, 2.527, 17.508], [5.586, 4.22, 19.362], [3.381, 0.03, 20.208], [0.094, 6.709, 23.751], [3.595, 1.458, 23.757], [1.844, 4.212, 21.993], [8.841, 9.902, 19.412], [5.795, 5.943, 13.525], [8.846, 9.467, 21.991], [1.846, 1.486, 21.803], [8.847, 6.738, 21.797], [8.844, 2.746, 23.377], [0.095, 9.15, 23.808], [2.011, 5.484, 19.22], [7.091, 3.896, 23.804], [5.34, 1.484, 21.797], [7.095, 1.457, 23.748], [8.922, 6.485, 19.591], [1.623, 9.134, 19.668], [5.344, 6.735, 21.799], [4.862, 1.472, 14.695], [5.342, 2.747, 23.378], [8.843, 4.215, 21.99], [8.849, 1.487, 21.795], [0.093, 5.332, 22.282], [1.846, 6.734, 21.799], [7.094, 0.08, 22.282], [0.141, 0.141, 20.19], [3.594, 3.899, 23.81], [2.508, 7.554, 18.938], [7.093, 5.332, 22.282], [3.594, 0.081, 22.288], [0.147, 5.565, 20.102], [7.593, 8.108, 19.486], [3.139, 7.701, 15.36], [3.726, 5.158, 20.145], [6.722, 2.563, 19.494], [1.847, 9.461, 21.991], [8.845, 7.999, 23.379], [7.082, 0.022, 20.221], [3.594, 6.707, 23.754], [0.094, 1.457, 23.754], [5.341, 4.213, 21.988], [7.829, 6.305, 14.596], [7.094, 9.148, 23.808], [1.65, 1.672, 15.973], [3.705, 9.501, 13.361], [1.467, 3.582, 18.728], [5.835, 1.067, 17.545], [5.858, 4.27, 12.46], [0.437, 4.626, 12.014], [0.465, 8.869, 12.186], [6.811, 7.43, 12.689], [8.896, 9.908, 15.691], [1.712, 0.08, 18.201], [1.638, 7.69, 13.326], [2.126, 1.852, 19.66], [6.825, 2.525, 10.49], [5.337, 5.688, 15.494], [2.289, 3.031, 13.261], [2.892, 1.164, 14.091], [3.051, 4.955, 11.086], [4.111, 6.817, 13.092], [0.694, 3.466, 16.664], [4.14, 10.039, 11.239], [0.354, 6.881, 15.648], [8.329, 8.188, 16.497]]}, "structure_after_r2SCAN": {"cell_angstrom": [10.5, 10.5, 29.0], "elements": "O O O O O O O O O Si O O Si Si O Si Si Si O O O O O O O Si O O O O O Si O O O O O O O O O O Si Si Si O Si O O O Si O O O Si Si O O Si Si Si O Si O Si Si O O Si O Si Si O Hf O O Hf Hf Hf O O Hf Hf O O O O Hf O O O O Hf Hf Hf Hf Hf O O O O Hf Hf O O O Hf O Hf O O O Hf Hf O O Hf O O Hf O Hf O O O Hf Hf O O O O O O Hf O O O O O O O O O O O O Lu O Lu O O Lu O O O Lu Rb O Lu Lu Rb O", "tags": "011011101101010001010010001001110010000111001101111111010001000001001111211122121221111211221111112221122222122211212222221212211111221222121111111111111111111111", "positions_angstrom": [[2.528, 2.356, 7.728], [10.628, 2.184, 12.559], [10.157, 0.309, 10.703], [9.384, 2.866, 5.455], [8.55, 4.024, 11.958], [1.265, 2.247, 10.072], [7.184, 10.451, 14.792], [5.701, 1.542, 8.113], [4.572, 1.575, 10.509], [2.422, 8.795, 9.201], [9.777, 0.232, 5.725], [2.566, 8.582, 10.783], [1.121, 2.605, 8.502], [0.778, 1.34, 11.335], [4.651, 5.591, 5.185], [5.046, 5.304, 8.34], [5.757, 1.38, 6.5], [10.379, 9.701, 9.48], [10.267, 6.33, 7.541], [0.911, 9.823, 15.611], [6.161, 8.542, 7.843], [0.676, 4.146, 8.345], [4.628, 2.626, 19.065], [8.3, 8.687, 6.173], [2.06, 7.514, 8.326], [2.782, 2.344, 6.109], [3.635, 10.301, 15.849], [6.246, 7.569, 5.4], [6.214, 5.723, 7.308], [10.364, 8.318, 10.254], [1.401, 10.021, 8.905], [9.64, 5.083, 11.434], [2.756, 3.814, 5.421], [6.211, 10.37, 6.026], [9.889, 3.149, 17.23], [10.495, 1.789, 7.661], [9.468, 9.701, 8.179], [2.093, 6.323, 6.016], [4.251, 1.66, 5.887], [3.932, 9.232, 8.785], [0.553, 4.136, 14.503], [5.75, 8.866, 10.503], [6.706, 8.83, 6.346], [8.045, 3.649, 6.042], [2.1, 0.129, 16.304], [7.196, 1.846, 12.766], [3.29, 5.213, 6.004], [9.378, 8.621, 13.592], [1.906, 0.399, 12.054], [4.85, 6.665, 9.231], [7.168, 3.185, 11.843], [5.224, 3.982, 9.249], [7.795, 2.409, 15.241], [9.54, 6.49, 12.243], [1.117, 7.121, 7.055], [6.849, 1.51, 14.308], [1.428, 1.684, 5.461], [7.371, 4.934, 5.213], [9.78, 4.975, 8.307], [0.975, 3.52, 13.095], [6.162, 5.963, 5.702], [6.855, 2.518, 6.065], [9.676, 9.382, 6.609], [8.59, 4.231, 7.482], [10.389, 1.69, 6.029], [5.266, 8.27, 9.125], [3.717, 4.89, 7.534], [0.492, 8.458, 6.363], [3.348, 7.975, 13.627], [9.384, 5.274, 9.844], [5.567, 2.372, 9.532], [8.503, 7.307, 13.203], [4.134, 9.24, 23.508], [5.615, 10.091, 16.152], [5.846, 8.14, 16.036], [9.109, 0.429, 17.491], [2.385, 2.84, 23.078], [2.386, 8.089, 23.076], [7.439, 6.598, 16.435], [7.637, 6.8, 23.445], [5.656, 9.434, 18.372], [4.134, 5.425, 21.978], [5.885, 8.088, 23.077], [6.948, 4.343, 17.276], [10.754, 8.309, 19.038], [9.089, 6.022, 17.476], [7.597, 5.549, 19.88], [0.639, 0.175, 21.977], [2.722, 5.449, 16.967], [5.88, 6.586, 18.084], [0.633, 3.99, 23.502], [5.884, 9.555, 21.689], [5.878, 1.002, 19.205], [6.199, 7.921, 19.487], [4.271, 6.781, 16.568], [8.062, 2.597, 17.216], [6.094, 4.289, 19.057], [3.934, 0.066, 19.908], [0.636, 6.801, 23.444], [4.137, 1.55, 23.451], [2.386, 4.304, 21.686], [9.365, 9.968, 19.145], [6.018, 5.936, 13.452], [9.388, 9.559, 21.685], [2.388, 1.578, 21.496], [9.389, 6.83, 21.49], [9.385, 2.838, 23.071], [0.636, 9.242, 23.502], [2.476, 5.442, 18.978], [7.632, 3.989, 23.498], [5.882, 1.576, 21.49], [7.636, 1.549, 23.442], [9.412, 6.544, 19.283], [2.128, 9.097, 19.371], [5.885, 6.827, 21.493], [5.242, 1.477, 14.538], [5.884, 2.839, 23.072], [9.385, 4.307, 21.683], [9.391, 1.579, 21.489], [0.635, 5.424, 21.976], [2.388, 6.826, 21.493], [7.636, 0.172, 21.976], [0.692, 0.184, 19.903], [4.135, 3.992, 23.504], [3.094, 7.577, 18.536], [7.634, 5.424, 21.976], [4.135, 0.174, 21.982], [0.643, 5.642, 19.82], [8.12, 8.189, 19.319], [3.272, 7.737, 15.243], [4.259, 5.254, 19.831], [7.23, 2.651, 19.187], [2.388, 9.553, 21.684], [9.387, 8.091, 23.073], [7.621, 0.128, 19.921], [4.135, 6.799, 23.448], [0.636, 1.55, 23.448], [5.883, 4.305, 21.682], [8.027, 6.312, 14.484], [7.636, 9.24, 23.502], [2.037, 1.694, 15.781], [3.858, 9.499, 13.237], [1.953, 3.574, 18.549], [6.336, 1.119, 17.254], [6.043, 4.242, 12.405], [0.627, 4.561, 11.838], [0.668, 8.831, 12.11], [7.06, 7.362, 12.514], [9.213, 9.891, 15.507], [2.165, 0.02, 17.926], [1.859, 7.586, 13.177], [2.622, 1.805, 19.346], [6.983, 2.617, 10.332], [5.515, 5.713, 15.412], [2.529, 3.065, 13.102], [3.238, 1.225, 13.901], [3.14, 5.197, 11.057], [4.359, 6.846, 13.012], [1.205, 3.564, 16.439], [4.194, 10.065, 11.141], [0.559, 6.863, 15.475], [8.471, 8.284, 16.425]]}, "run_times": ["melt and quench of 2 cells with the learned potential PET-MAD, 64 runs (162 atoms): 2,003 to 5,338 s each on 4 vCPUs (AMD EPYC, Intel Xeon).", "r²SCAN relaxation, 128 runs (162 atoms): 145 to 901 s each on 16 vCPUs (AMD EPYC, Intel Xeon).", "HSE06 single point, 4 runs (162 atoms): 586 to 920 s each on 16 vCPUs (AMD EPYC, Intel Xeon)."]}